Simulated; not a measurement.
{"formula": "GdCuO3", "space_group": "Pnma", "property": "lattice thermal conductivity", "of": {"temperature_K": 300}, "method": {"name": "the phonons' Boltzmann equation with three-phonon, four-phonon and isotope scattering but none by spins, and wave-like tunnelling between branches, on forces from r²SCAN", "program": "The DFT code, phono3py 4.13 and FourPhonon 1.3, with our own scripts for the force constants", "known_error": "In our test of r²SCAN near 300 K on 44 crystals that are bonded in three dimensions, it lay typically 13% above single crystals' measured values and 50% above polycrystals', and one in ten was off by a factor of 2. None of those was a metal or a magnet, or held hydrogen."}, "notes": ["The crystal is taken as perfectly ordered, and any mixing of its elements on one kind of site, as in a solid solution, would usually lower the conductivity, and greatly if their masses differ widely.", "The conductivity is a mean over directions, for the perfect lattice as it is at 0 K, whether or not that survives to this temperature.", "The forces are those of the antiferromagnetic state that was calculated, at 0 K. Heat that the spins carry is left out, and so is their scattering of phonons. That scattering would lower the lattice's part, above all where the spins are disordered. In our test at 300 K, MnF₂, MnO and MnTe, and NiO and Fe₂O₃ with a U, came out at 0.7 to 1.4 times their measured conductivities, but Cr₂O₃ at 3.4 times.", "The strongest bonds set the cubic forces' share, which says little of a loosely held atom.", "The carriers' medians are weighted by the heat that each mode carries, and that of the free path needn't be the product of the other two. These medians follow whichever modes still carry the heat, so more scattering can raise them.", "The carriers' speed along a direction is only its part that way, and the figures that name no direction are of the mean.", "Branches are counted from the lowest at each wavevector.", "The phonons' mesh has 441 wavevectors, and a listed mode's share of the heat is that of all its equivalent wavevectors together. The modes nearest Γ also stand for the longer waves that the mesh misses, so their shares, and those of the lowest frequencies, depend on the mesh.", "Tunnelling between branches is in the conductivity, and is left out of the shares of the heat and of the medians.", "The heat capacity and the diffusivity too are the vibrations' alone.", "Wavevectors q are in the reciprocal axes of the conventional cell.", "The remaining notes are on the crystal's structure and ground state.", "r²SCAN can choose the wrong magnetic order, or give one to a crystal that really has none."], "caution": "Some of these results are doubtful; see the notes after them.", "structure": {"cell": {"a": 6.292, "b": 7.027, "c": 5.253}, "sites": [["Gd", "4c", 0.1034, 0.25, 0.4747], ["Cu", "4a", 0, 0, 0], ["O", "4c", 0.4608, 0.25, 0.6132], ["O", "8d", 0.1554, 0.5476, 0.7113]], "relaxed_in": "r²SCAN", "starting_structure": "a calculated one from the Open Quantum Materials Database"}, "values": {"conductivity_W_per_m_K": 9.2, "conductivity_by_axis_W_per_m_K": {"a": 6.2, "b": 13, "c": 8.0}, "isotopically_pure_conductivity_W_per_m_K": 9.3, "conductivity_in_100_nm_grains_W_per_m_K": 5.8, "conductivity_by_axis_within_one_100_nm_grain_W_per_m_K": {"a": 3.7, "b": 8.9, "c": 4.9}, "frequency_below_which_heat_is_carried_in_100_nm_grains_cm-1": {"50%": 83, "90%": 254}, "percent_of_heat_by_the_lowest_three_branches_in_100_nm_grains": 51, "lattice_thermal_diffusivity_mm2_per_s": 3.3, "isochoric_heat_capacity_MJ_per_m3_K": 2.82, "heat_carriers": {"median_free_path_nm": 48, "median_speed_km_per_s": 2.7, "median_lifetime_ps": 17, "percent_of_heat_capacity_that_carries_half_the_heat": 1.1}, "heat_carriers_along_the_best_direction": {"median_speed_km_per_s": 2.4, "median_lifetime_ps": 14, "percent_of_heat_capacity_that_carries_half_the_heat": 0.81}, "heat_carriers_along_the_worst_direction": {"median_speed_km_per_s": 1.9, "median_lifetime_ps": 21, "percent_of_heat_capacity_that_carries_half_the_heat": 0.37}, "frequency_below_which_heat_is_carried_cm-1": {"50%": 62, "90%": 182}, "percent_of_heat_by_frequency_cm-1": {"0 to 50": 35, "50 to 100": 39, "100 to 150": 13, "150 to 200": 3, "200 to 250": 3, "250 to 300": 1, "over 300": 5}, "percent_of_heat_by_branch": {"1": 22, "2": 22, "3": 23, "4": 4, "5": 3, "6": 2, "7 to 60": 23}, "modes_that_carry_the_most_heat": [{"branch": 3, "at": "q = (1/7, 1/7, 0)", "equivalent_wavevectors": 4, "frequency_cm-1": 57, "speed_km_per_s": 5.6, "lifetime_ps": 38, "percent_of_heat": 3.4}, {"branch": 3, "at": "q = (0, 0, 1/9)", "equivalent_wavevectors": 2, "frequency_cm-1": 36, "speed_km_per_s": 5.0, "lifetime_ps": 66, "percent_of_heat": 2.8}, {"branch": 3, "at": "q = (1/7, 1/7, 1/9)", "equivalent_wavevectors": 8, "frequency_cm-1": 67, "speed_km_per_s": 5.2, "lifetime_ps": 19, "percent_of_heat": 2.7}, {"branch": 3, "at": "q = (0, 1/7, 0)", "equivalent_wavevectors": 2, "frequency_cm-1": 43, "speed_km_per_s": 6.1, "lifetime_ps": 44, "percent_of_heat": 2.5}, {"branch": 3, "at": "q = (0, 1/7, 1/9)", "equivalent_wavevectors": 4, "frequency_cm-1": 57, "speed_km_per_s": 5.6, "lifetime_ps": 28, "percent_of_heat": 2.4}, {"branch": 3, "at": "q = (1/7, 0, 0)", "equivalent_wavevectors": 2, "frequency_cm-1": 32, "speed_km_per_s": 4.2, "lifetime_ps": 69, "percent_of_heat": 2.1}, {"branch": 2, "at": "q = (1/7, 1/7, 1/9)", "equivalent_wavevectors": 8, "frequency_cm-1": 36, "speed_km_per_s": 2.8, "lifetime_ps": 44, "percent_of_heat": 1.7}, {"branch": 1, "at": "q = (0, 1/7, 0)", "equivalent_wavevectors": 2, "frequency_cm-1": 22, "speed_km_per_s": 3.2, "lifetime_ps": 100, "percent_of_heat": 1.6}], "heat_capacity_weighted_anharmonic_linewidth_percent_of_frequency": 1.4, "cubic_forces_at_classical_thermal_displacements_percent_of_harmonic": 16, "four_phonon_percent_of_heat_carrying_phonons_scattering": 4, "tunnelling_percent_of_conductivity": 3}, "ground_state": {"method": "r²SCAN", "program": "dft", "energy_above_hull_meV_per_atom": 28, "magnetic_order": "antiferromagnetic", "kind_of_order_is_decided_in_this_method": false}, "notes_on_the_results": {"notes": ["The force constants were fitted to the forces in 70 randomly displaced supercells, without the long-range forces of Born charges, which couldn't be calculated.", "The conductivity would be 4% higher without four-phonon scattering, and 1% lower in the relaxation-time approximation.", "Our own correction for the longest sound waves, which phono3py's mesh samples poorly, gives 13% of the conductivity.", "The grains' walls are taken to scatter every phonon. The conductivity in grains includes 0.26 W/(m K) of tunnelling, which was calculated again with the walls' scattering added to the modes' widths. The values by axis within one grain include tunnelling.", "By the fitted force constants, the lowest optical mode at Γ is 76 cm⁻¹, with 69% of its kinetic energy on Gd and 26% on Cu; and the lowest mode of the waves that double the cell, at q = (1/2, 0, 0), is 61 cm⁻¹, moving the atoms mostly along c, with 61% of its kinetic energy on Gd, 27% on Cu and 13% on O. A mode can be low because its atoms are heavy, so these shares needn't show which atom is held most loosely.", "A separate calculation of its harmonic spectrum, by frozen waves, found no imaginary mode at its own wavevectors.", "The remaining notes are on the crystal's structure and ground state.", "Learned potentials relaxed some other structures of this formula and put them higher, and DFT didn't calculate them, so one may still be lower.", "The magnetic order is undecided, since the lowest states are too close to rank with confidence.", "In r²SCAN, a gap as narrow as this crystal's is often half the real one, or less."]}, "run_times": {"this_property": ["Drawing of randomly displaced supercells: 2 s on 4 vCPUs (Intel Xeon).", "r²SCAN single point, 74 runs (spin-polarised): from 54 s (60 atoms, 30 k-points) to 6.6 min (100 atoms, 48 k-points) on 16 vCPUs, summing to 2.8 h.", "PBEsol single point, 2 runs (20 atoms, spin-polarised): 23 s (48 k-points) and 48 s (160 k-points) on 4 vCPUs (AMD EPYC).", "PBEsol single point (20 atoms, 192 k-points, spin-polarised): 19 s on 16 vCPUs (AMD EPYC).", "PBEsol relaxation (20 atoms, 72 k-points, spin-polarised, 7 steps): 22 s on 16 vCPUs (AMD EPYC).", "PBEsol single point with band energies, 3 runs (20 atoms, 160 k-points, spin-polarised): from 22 s (bands at 28 k-points) to 40 s (bands at 118 k-points) on 16 vCPUs (AMD EPYC), summing to 91 s.", "phono3py and FourPhonon, phonon Boltzmann transport with three-phonon scattering and randomly sampled four-phonon processes, after a fit of force constants to given forces (20 atoms, 441 three-phonon q-points): 4.7 min on 16 vCPUs (AMD EPYC).", "Together these used 47 vCPU-hours."]}}